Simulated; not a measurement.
{"material": "Pd(111) on NbN(001) (rock salt structure)", "family": "metal films on conducting carbides and nitrides", "design": {"metal": "Pd(111)", "substrate": "NbN(001)"}, "interface": "Pd(111) on NbN(001) (rock salt structure)", "metal_structure": "fcc", "model": "A clean film on a clean face, at 0 K. It is strained to a common cell with at least six of its atoms to a layer, and never to a smaller one or a multiple of that, even where the two lattices match, so it usually meets the face at many different sites. The work of adhesion is the work to part them, or twice the metal's surface energy if that is less. The contact angle follows from it by the Young–Dupré equation.", "method": "r²SCAN+rVV10 with PAW at 450 eV, in the DFT code. The learned potential PET-MAD searched for the face's reconstruction and the film's placing, and DFT relaxed the lowest that it found, with the ceramic's lower half held and the film's outer layers rigid. There is no dipole correction. Each material's crystal and surface energy, and an insulator's band edges, were calculated once beforehand, and aren't among this design's timed runs.", "check_against_measurements": {"summary": "The work of adhesion was compared with published wetting, mostly read at second hand (Samsonov 1980, Xiao 1996, Nicholas 1998, Frage 2002, and others). Nearly all is of liquid drops, whose works were divided by 0.78, the median ratio of the liquids' measured tensions to the calculated surface energies. Only six pairs on these crystals were scored, too few for a verdict. Changes between Ag, Cu, Co and Ni on TiN were 0.89 J/m² off, against 1.68 for predicting none. The one change of substrate was 2.7 J/m² off, against a single doubtful angle for Co on ZrN, so the least change is supported only for a change of metal. On TiN and TiC, Ag, Cu, Co and Sn came out 0.5 to 1.2 J/m² too high. Pairs that reacted in the laboratory or were disputed were left out, though some are allowed here, such as Co on TiC. The angle was not scored, and the height is unchecked. Those six are all on the rock salt structure. Two that were found later, Cu on Mo₂C and Ag on Ti₂SnC, were missed by 0.1 and 0.2 J/m². The second was calculated to wet fully, so its value is just twice silver's surface energy. The other structures are unchecked, as are films of Sb, Bi and compounds.", "properties": {"work of adhesion": {"bar": "missed, with an error in a change of 1.30 J/m² where at most 0.45 was allowed, on 4 independent changes where 8 were needed", "least_change_taken_as_resolved": "1.5 J/m²"}}}, "work_of_adhesion_J_per_m2": 3.04, "work_to_part_J_per_m2": 3.04, "work_to_part_before_sides_relax_J_per_m2": 5.05, "work_to_part_by_PET_MAD_J_per_m2": 2.43, "contact_angle_degrees": 52, "metal_surface_energy_J_per_m2": 1.89, "ceramic_surface_energy_mean_of_both_faces_J_per_m2": 1.52, "first_layer_above_highest_ceramic_atom_angstrom": 2.11, "first_layer_to_nearest_ceramic_atom": {"Pd–N": {"least_angstrom": 2.69, "mean_angstrom": 2.97}, "Pd–Nb": {"least_angstrom": 2.46, "mean_angstrom": 2.63}}, "area_angstrom2": 96.9, "film_principal_strains": [0.012, -0.0262], "angle_as_laid_between_film_shortest_in_plane_bond_and_face_shortest_repeat_degrees": 4.4, "k_mesh": [3, 3, 1], "structure_relaxed_by_PET_MAD": {"cell_angstrom": [[3.113, 9.34, 0.0], [-9.34, 3.113, 0.0], [0.0, 0.0, 27.179]], "elements": ["N", "N", "N", "N", "N", "N", "N", "N", "N", "N", "Nb", "Nb", "Nb", "Nb", "Nb", "Nb", "Nb", "Nb", "Nb", "Nb", "N", "N", "N", "N", "N", "N", "N", "N", "N", "N", "Nb", "Nb", "Nb", "Nb", "Nb", "Nb", "Nb", "Nb", "Nb", "Nb", "N", "N", "N", "N", "N", "N", "N", "N", "N", "N", "Nb", "Nb", "Nb", "Nb", "Nb", "Nb", "Nb", "Nb", "Nb", "Nb", "N", "N", "N", "N", "N", "N", "N", "N", "N", "N", "Nb", "Nb", "Nb", "Nb", "Nb", "Nb", "Nb", "Nb", "Nb", "Nb", "Pd", "Pd", "Pd", "Pd", "Pd", "Pd", "Pd", "Pd", "Pd", "Pd", "Pd", "Pd", "Pd", "Pd", "Pd", "Pd", "Pd", "Pd", "Pd", "Pd", "Pd", "Pd", "Pd", "Pd", "Pd", "Pd", "Pd", "Pd", "Pd", "Pd", "Pd", "Pd", "Pd", "Pd", "Pd", "Pd", "Pd", "Pd", "Pd", "Pd", "Pd", "Pd", "Pd", "Pd", "Pd", "Pd", "Pd", "Pd", "Pd", "Pd", "Pd", "Pd", "Pd", "Pd", "Pd", "Pd", "Pd", "Pd", "Pd", "Pd"], "positions_angstrom": [[-4.687, 4.677, 5.5], [-4.687, 7.791, 5.5], [-4.687, 10.904, 5.5], [-1.573, 4.677, 5.5], [-1.573, 7.791, 5.5], [-4.687, 1.564, 5.5], [-7.8, 4.677, 5.5], [1.54, 4.677, 5.5], [1.54, 7.791, 5.5], [-1.574, 1.564, 5.5], [-6.245, 3.12, 5.794], [-6.245, 6.233, 5.794], [-6.245, 9.346, 5.794], [-3.132, 3.12, 5.794], [-3.132, 6.233, 5.794], [-3.132, 9.346, 5.794], [-0.018, 0.006, 5.794], [-0.018, 3.12, 5.794], [-0.018, 6.233, 5.794], [-0.018, 9.346, 5.794], [-6.227, 3.114, 7.846], [-6.227, 6.227, 7.846], [-6.227, 9.34, 7.846], [-3.113, 3.114, 7.846], [-3.113, 6.227, 7.846], [-3.114, 9.34, 7.846], [-0.0, 0.0, 7.846], [-0.0, 3.114, 7.846], [-0.0, 6.227, 7.846], [-0.0, 9.34, 7.846], [-4.67, 4.67, 7.847], [-4.67, 7.784, 7.847], [-4.67, 10.897, 7.847], [-1.557, 4.67, 7.847], [-1.557, 7.784, 7.847], [-4.67, 1.557, 7.847], [-7.784, 4.67, 7.847], [1.557, 4.67, 7.847], [1.557, 7.784, 7.847], [-1.557, 1.557, 7.847], [-4.785, 4.672, 10.174], [-4.631, 7.902, 10.171], [-4.771, 10.874, 10.17], [-1.53, 4.786, 10.166], [-1.655, 7.765, 10.177], [-4.663, 1.687, 10.172], [-7.742, 4.833, 10.111], [1.421, 4.646, 10.119], [1.594, 7.914, 10.145], [-1.674, 1.542, 10.167], [-6.366, 3.109, 10.032], [-6.186, 6.385, 10.027], [-6.343, 9.311, 10.034], [-3.096, 3.249, 10.014], [-3.218, 6.202, 10.013], [-3.07, 9.451, 10.026], [0.052, 0.136, 10.043], [-0.137, 3.08, 10.034], [0.038, 6.364, 10.03], [-0.126, 9.333, 10.025], [-6.296, 3.118, 12.157], [-6.251, 6.281, 12.146], [-6.272, 9.375, 12.15], [-3.145, 3.218, 12.128], [-3.158, 6.243, 12.131], [-3.108, 9.37, 12.134], [-9.385, 3.151, 12.166], [-0.053, 3.141, 12.137], [0.001, 6.295, 12.148], [-0.072, 9.408, 12.146], [-4.726, 4.75, 12.552], [-4.685, 7.807, 12.547], [-4.685, 10.819, 12.562], [-1.574, 4.721, 12.547], [-1.576, 7.763, 12.545], [-4.71, 1.637, 12.518], [-7.873, 4.607, 12.337], [-7.757, 7.839, 12.376], [1.488, 7.931, 12.445], [-1.633, 1.67, 12.548], [-0.777, 6.079, 14.784], [-0.95, 3.368, 14.803], [1.98, 10.005, 14.861], [1.778, 7.32, 14.858], [-3.019, 7.585, 14.807], [-3.203, 4.836, 14.807], [-3.399, 2.102, 14.802], [-0.534, 8.757, 14.81], [-5.268, 9.056, 14.827], [-5.451, 6.334, 14.789], [-5.656, 3.637, 14.802], [-2.806, 10.301, 14.811], [1.556, 4.65, 14.841], [-7.974, 5.096, 14.819], [-5.076, 11.759, 14.885], [0.186, 7.37, 17.142], [-0.02, 4.68, 17.14], [-0.212, 1.985, 17.15], [2.685, 8.622, 17.18], [-2.089, 8.85, 17.143], [-2.299, 6.144, 17.142], [-2.498, 3.435, 17.147], [0.4, 10.072, 17.158], [-4.364, 10.301, 17.168], [-4.576, 7.601, 17.147], [-4.777, 4.907, 17.145], [-1.871, 11.55, 17.146], [-6.858, 9.041, 17.161], [-7.058, 6.356, 17.146], [-7.259, 3.669, 17.156], [1.119, 8.66, 19.432], [0.912, 5.961, 19.432], [0.704, 3.263, 19.432], [0.497, 0.565, 19.432], [-1.164, 10.113, 19.432], [-1.372, 7.414, 19.432], [-1.579, 4.716, 19.432], [-1.787, 2.018, 19.432], [-3.447, 11.566, 19.432], [-3.655, 8.867, 19.432], [-3.862, 6.169, 19.432], [-4.07, 3.471, 19.432], [-5.938, 10.32, 19.432], [-6.145, 7.622, 19.432], [-6.353, 4.924, 19.432], [-0.68, 6.031, 21.679], [-0.887, 3.332, 21.679], [2.019, 9.974, 21.679], [1.811, 7.276, 21.679], [-2.963, 7.484, 21.679], [-3.17, 4.785, 21.679], [-3.378, 2.087, 21.679], [-0.472, 8.729, 21.679], [-5.246, 8.936, 21.679], [-5.454, 6.238, 21.679], [-5.661, 3.54, 21.679], [-2.755, 10.182, 21.679], [1.604, 4.578, 21.679], [-7.944, 4.993, 21.679], [-5.038, 11.635, 21.679]]}, "structure_relaxed_by_DFT": {"cell_angstrom": [[3.113, 9.34, 0.0], [-9.34, 3.113, 0.0], [0.0, 0.0, 27.179]], "elements": ["N", "N", "N", "N", "N", "N", "N", "N", "N", "N", "Nb", "Nb", "Nb", "Nb", "Nb", "Nb", "Nb", "Nb", "Nb", "Nb", "N", "N", "N", "N", "N", "N", "N", "N", "N", "N", "Nb", "Nb", "Nb", "Nb", "Nb", "Nb", "Nb", "Nb", "Nb", "Nb", "N", "N", "N", "N", "N", "N", "N", "N", "N", "N", "Nb", "Nb", "Nb", "Nb", "Nb", "Nb", "Nb", "Nb", "Nb", "Nb", "N", "N", "N", "N", "N", "N", "N", "N", "N", "N", "Nb", "Nb", "Nb", "Nb", "Nb", "Nb", "Nb", "Nb", "Nb", "Nb", "Pd", "Pd", "Pd", "Pd", "Pd", "Pd", "Pd", "Pd", "Pd", "Pd", "Pd", "Pd", "Pd", "Pd", "Pd", "Pd", "Pd", "Pd", "Pd", "Pd", "Pd", "Pd", "Pd", "Pd", "Pd", "Pd", "Pd", "Pd", "Pd", "Pd", "Pd", "Pd", "Pd", "Pd", "Pd", "Pd", "Pd", "Pd", "Pd", "Pd", "Pd", "Pd", "Pd", "Pd", "Pd", "Pd", "Pd", "Pd", "Pd", "Pd", "Pd", "Pd", "Pd", "Pd", "Pd", "Pd", "Pd", "Pd", "Pd", "Pd"], "positions_angstrom": [[-4.687, 4.677, 5.5], [-4.687, 7.791, 5.5], [-4.687, 10.904, 5.5], [-1.573, 4.677, 5.5], [-1.573, 7.791, 5.5], [-4.687, 1.564, 5.5], [-7.8, 4.677, 5.5], [1.54, 4.677, 5.5], [1.54, 7.791, 5.5], [-1.574, 1.564, 5.5], [-6.245, 3.12, 5.794], [-6.245, 6.233, 5.794], [-6.245, 9.346, 5.794], [-3.132, 3.12, 5.794], [-3.132, 6.233, 5.794], [-3.132, 9.346, 5.794], [-0.018, 0.006, 5.794], [-0.018, 3.12, 5.794], [-0.018, 6.233, 5.794], [-0.018, 9.346, 5.794], [-6.227, 3.114, 7.846], [-6.227, 6.227, 7.846], [-6.227, 9.34, 7.846], [-3.113, 3.114, 7.846], [-3.113, 6.227, 7.846], [-3.114, 9.34, 7.846], [0.0, 0.0, 7.846], [0.0, 3.114, 7.846], [0.0, 6.227, 7.846], [0.0, 9.34, 7.846], [-4.67, 4.67, 7.847], [-4.67, 7.784, 7.847], [-4.67, 10.897, 7.847], [-1.557, 4.67, 7.847], [-1.557, 7.784, 7.847], [-4.67, 1.557, 7.847], [-7.784, 4.67, 7.847], [1.557, 4.67, 7.847], [1.557, 7.784, 7.847], [-1.557, 1.557, 7.847], [-4.74, 4.665, 10.184], [-4.61, 7.841, 10.14], [-4.698, 10.85, 10.116], [-1.489, 4.663, 10.142], [-1.538, 7.699, 10.162], [-4.702, 1.658, 10.158], [-7.67, 4.781, 10.022], [1.484, 4.536, 10.03], [1.56, 7.903, 10.052], [-1.64, 1.529, 10.148], [-6.374, 3.116, 10.1], [-6.148, 6.372, 10.092], [-6.37, 9.308, 10.129], [-3.128, 3.207, 10.015], [-3.118, 6.154, 10.015], [-3.015, 9.34, 10.029], [0.087, 0.1, 10.123], [-0.02, 2.936, 10.132], [0.154, 6.207, 10.106], [-0.141, 9.365, 10.039], [-6.258, 3.049, 12.181], [-6.148, 6.25, 12.15], [-6.099, 9.351, 12.21], [-3.12, 3.153, 12.111], [-3.109, 6.213, 12.105], [-3.088, 9.328, 12.117], [-9.358, 3.068, 12.227], [-0.108, 3.118, 12.177], [-0.065, 6.235, 12.204], [-0.037, 9.379, 12.131], [-4.694, 4.689, 12.623], [-4.632, 7.766, 12.643], [-4.642, 10.818, 12.734], [-1.567, 4.679, 12.634], [-1.531, 7.754, 12.627], [-4.671, 1.587, 12.572], [-7.88, 4.575, 12.214], [-7.73, 7.899, 12.238], [1.586, 7.773, 12.285], [-1.616, 1.602, 12.672], [-0.747, 6.072, 14.801], [-0.917, 3.363, 14.835], [2.002, 10.007, 14.931], [1.774, 7.332, 14.843], [-3.008, 7.557, 14.833], [-3.182, 4.821, 14.83], [-3.381, 2.102, 14.827], [-0.527, 8.76, 14.815], [-5.266, 9.028, 14.872], [-5.45, 6.308, 14.799], [-5.651, 3.608, 14.81], [-2.796, 10.268, 14.83], [1.581, 4.641, 14.832], [-7.946, 5.065, 14.834], [-5.07, 11.739, 14.975], [0.205, 7.359, 17.133], [0.007, 4.667, 17.134], [-0.183, 1.97, 17.162], [2.7, 8.6, 17.197], [-2.067, 8.829, 17.141], [-2.275, 6.122, 17.144], [-2.481, 3.414, 17.151], [0.413, 10.053, 17.164], [-4.337, 10.277, 17.182], [-4.553, 7.575, 17.157], [-4.754, 4.884, 17.143], [-1.849, 11.529, 17.143], [-6.837, 9.027, 17.151], [-7.028, 6.341, 17.136], [-7.224, 3.654, 17.165], [1.141, 8.638, 19.428], [0.934, 5.94, 19.428], [0.726, 3.242, 19.428], [0.519, 0.543, 19.428], [-1.142, 10.091, 19.428], [-1.35, 7.393, 19.428], [-1.557, 4.695, 19.428], [-1.765, 1.996, 19.428], [-3.425, 11.544, 19.428], [-3.633, 8.846, 19.428], [-3.84, 6.148, 19.428], [-4.048, 3.449, 19.428], [-5.916, 10.299, 19.428], [-6.123, 7.6, 19.428], [-6.331, 4.902, 19.428], [-0.658, 6.009, 21.675], [-0.865, 3.311, 21.675], [2.041, 9.953, 21.675], [1.833, 7.254, 21.675], [-2.941, 7.462, 21.675], [-3.148, 4.764, 21.675], [-3.356, 2.066, 21.675], [-0.45, 8.708, 21.675], [-5.224, 8.915, 21.675], [-5.432, 6.217, 21.675], [-5.639, 3.518, 21.675], [-2.733, 10.16, 21.675], [1.626, 4.556, 21.675], [-7.922, 4.971, 21.675], [-5.016, 11.613, 21.675]]}, "notes_on_the_results": {"warnings": ["The ceramic's highest atom, from which the height is taken, is one Nb that stands 0.33 Å higher than the top of the bare face. It needn't have risen alone."]}, "run_times": ["search of a film's placings with PET-MAD (140 atoms): 110 s on 16 vCPUs (AMD EPYC).", "r²SCAN+rVV10 relaxation of a slab, 6 runs (60 to 140 atoms): 44 to 2,017 s each on 16 vCPUs (AMD EPYC, Intel Xeon)."]}